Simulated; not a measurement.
{"formula": "IrZnGe", "space_group": "P4/nmm", "property": "optical response and colour of a metal", "method": {"name": "r²SCAN", "program": "dft", "known_error": "In our tests on 21 metals, its reflectance near 633 nm missed the measured one by 4 percentage points in the median, but by 19 to 28 in copper, TiN and AuAl₂, and in an earlier test by 38 in VN."}, "notes": ["The spectrum is that of independent particles, without local fields or spin–orbit coupling. The free electrons' damping isn't calculated, but taken as 0.1 eV. The transitions between bands are smeared by 0.1 eV, and their lifetimes, which would smooth peaks and dips, are left out.", "A reflectance is a flat surface's at normal incidence, and the colour is that of its mirror reflection in daylight. They and ε are means over polarisations. The film is free-standing and has that mean ε, and the sunlight is AM1.5G. The sphere is far smaller than the wavelength, and a value for a range is a mean over photon energy. The dip is the lowest clear local minimum from 390 to 750 nm, and its place is only rough.", "The lowest plasmon is taken as the first energy at which ε₁ rises through zero with an ε₂ under 2, or under 5 if that zero is sharp. The strongest peak of energy loss can lie far higher."], "values": {"unscreened_plasma_energy_of_free_electrons_eV": 4.83, "least_unscreened_plasma_energy_over_polarisations_eV": 4.28, "polarisation_of_plasmon_and_onset": "across c", "lowest_plasmon_eV": 1.13, "interband_onset_eV": null, "width_of_clear_window_above_plasmon_eV": 0.0, "reflectance_percent": {"450 nm": 38, "550 nm": 45, "633 nm": 42, "650 nm": 42}, "permittivity_at_633_nm": {"ε1": 8.8, "ε2": 14}, "dip_in_reflectance": {"wavelength_nm": 470, "reflectance_percent": 37}, "interband_ε2": {"0.5 eV": 2.5, "0.75 eV": 2.7, "1 eV": 3.3, "1.25 eV": 5.7, "1.5 eV": 11, "2 eV": 13, "3 eV": 15, "5 eV": 12}, "colour_CIELAB": {"L*": 72, "a*": -2, "b*": 5, "C*": 6}, "sunlight_absorbed_by_an_opaque_piece_percent": 54, "daylight_through_a_10_nm_film_percent": 30, "width_of_hyperbolic_range_eV": 0.0, "absorption_of_a_small_sphere_in_water_um2_per_um3": {"400 to 700 nm": 12, "700 to 1350 nm": 8.1}, "mean_interband_ε2_from_800_to_2500_nm": 4.8}, "structure": {"origin_choice": 2, "cell": {"a": 4.101, "c": 5.671}, "sites": [["Ir", "2a", 0.75, 0.25, 0], ["Zn", "2c", 0.25, 0.25, 0.3013], ["Ge", "2c", 0.25, 0.25, 0.7338]], "relaxed_in": "r²SCAN", "starting_structure": "a calculated one from the Alexandria database"}, "ground_state": {"method": "r²SCAN", "program": "dft", "energy_above_hull_meV_per_atom": 57, "magnetic_order": "none"}, "notes_on_the_results": {"notes": ["The free electrons' plasma energy is 4.83 eV (5.1 across c and 4.3 along c). The plasmon is given for light polarised across c, where the crystal conducts best. With the transitions between bands, the lowest plasmon lies at 1.13 eV, where that polarisation's ε₁ rises through zero and ε₂, with the free electrons' part, is 4.0. With such a loss a zero counts only if its width is under a fifth of its energy, and this one's width is 0.18 eV, which depends on the assumed damping. By axis, the lowest plasmons are: 1.13 eV across c and none under 8 eV (a zero at 0.94 eV is too damped) along c.", "Up to 8 eV, the mean ε₂ of the transitions between bands has local peaks of 15 at 2.2 eV and 15 at 3.0 eV. For light polarised across c, the ε₂ of the transitions between bands is already over 1 at 0.3 eV, the lowest energy that is looked at, so no onset is given. It is over 1 at the plasmon, so no clear window, in which it would stay under 1, opens there.", "At 633 nm, depending on the polarisation, it reflects 40% across c and 46% along c, a contrast of 5 points by the unrounded values.", "Between 0.5 and 5 eV, a small sphere of it in water absorbs with its most prominent peak at 1.06 eV, where its cross-section for each volume is 21 μm² per μm³ and ε is −3.3 + 4.0i for the polarisation that absorbs most. By 5 eV that cross-section has risen further, to 37. The sphere's plasmon needs ε₁ near −3.5 and a small ε₂.", "From 5.77 eV to 6.22 eV, ε₁ is negative for one polarisation and positive for another, and that is the widest of several such stretches. But to count as hyperbolic it has to be larger in size than ε₂ in both, and no such range is 0.05 eV wide. Within that stretch it comes nearest at 6.04 eV, where ε is 1.5 + 9.2i across c and −1.7 + 9.4i along c."]}, "run_times": {"this_property": ["r²SCAN single point with independent-particle optics (6 atoms, 640 k-points, 320-point k-mesh for the optics, 84 bands, k·p interpolation between the k-points): 40 s on 4 vCPUs (AMD EPYC)."]}}